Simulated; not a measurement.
{"formula": "Tl2Rh2NpS6", "space_group": "C2/m", "property": "magnetic ground state among collinear orders", "method": {"name": "r²SCAN", "program": "dft", "known_error": "On compounds of Ce, Yb and the actinides in our tests, it told rightly whether a magnet has a net moment or is an antiferromagnet in 29 of 41, and gave moments to 30 of 43 that have no magnetic order."}, "notes": ["The moments are spins alone, and a site's is that within a sphere whose radius is about 0.4 of its atom's shortest bond.", "A label such as S1 counts that element's sites, in the structure's order.", "The values with spin–orbit coupling rest on a further run, with no atom moved and the spins started along c. All the others leave it out. A small change in an actinide's spin doesn't show that the coupling matters little.", "A partly filled 5f shell has several states in r²SCAN, and a calculation can end in one that is up to 0.1 eV per atom above the lowest, with another gap and another ranking of the magnetic orders.", "The moments on neptunium are the spins alone, without the orbital moment, which opposes the spin and is usually as large or larger. The real moments on neptunium, and their order, may be quite different, or they may vanish.", "r²SCAN puts the filled 5f levels of neptunium too high and the empty ones too low, so the real gap may be much wider than r²SCAN's."], "caution": "Some of these results are doubtful; see the notes after them.", "values": {"magnetic_order": "antiferromagnetic", "kind_of_order_is_decided_in_this_method": false, "net_moment_μB_per_formula_unit": 0.0, "site_moments_μB": {"Np": [2.94, -2.94], "S1": [0.04, -0.04], "S2": [0.03, -0.03]}, "with_spin_orbit": {"sizes_of_spin_moments_μB": {"Np": 2.77}}, "without_it_on_the_same_k_points": {"sizes_of_spin_moments_μB": {"Np": 2.94}}, "list_of_orders": [{"order": "the ground state's order (spins opposed in all of the Np–Np pairs at 6.13 Å, half at 6.19 Å and none at 7.90 Å)", "energy_meV_per_magnetic_atom": -4.2}, {"order": "spins opposed in none of the Np–Np pairs at 6.13 Å, all at 6.19 Å and none at 7.90 Å", "energy_meV_per_magnetic_atom": -3.9}, {"order": "spins opposed in all of the Np–Np pairs at 6.13 Å, half at 6.19 Å and all at 7.90 Å", "energy_meV_per_magnetic_atom": -3.9}, {"order": "spins opposed in none of the Np–Np pairs at 6.13 Å, all at 6.19 Å and all at 7.90 Å", "energy_meV_per_magnetic_atom": -3.7}, {"order": "parallel spins", "energy_meV_per_magnetic_atom": 0}]}, "structure": {"cell": {"a": 6.164, "b": 10.829, "c": 7.86, "beta": 103.35}, "sites": [["Tl", "4g", 0, 0.1554, 0], ["Rh", "4h", 0, 0.3339, 0.5], ["Np", "2c", 0, 0, 0.5], ["S", "4i", 0.3172, 0, 0.3175], ["S", "8j", 0.2362, 0.1839, 0.6821]], "relaxed_in": "r²SCAN", "starting_structure": "a calculated one from the Alexandria database"}, "ground_state": {"method": "r²SCAN", "program": "dft", "energy_above_hull_meV_per_atom": 14}, "notes_on_the_results": {"notes": ["By their coarse meshes of k-points, the list's energies can be several meV off.", "The magnetic order is undecided, since the orders that were compared may have ended in different structures or states. The values are for the one that ends lowest. Spins are opposed in all of the Np–Np pairs at 6.16 Å and in half at 6.23 Å. The spins form alternating (110) layers, 5.2 Å apart. With its spins parallel, the net moment is 3.00 μB per formula unit, which counts the spin outside the spheres too.", "This is the lowest state found from seven collinear starts. The list's distances and energies, per Np, are from rougher runs with fewer k-points, on the structure relaxed from parallel spins. With the two compared states relaxed and with the full k-points, this state lies 78 meV per Np below parallel spins. The list leaves out further states, from −0.8 up.", "The spins lie far apart for so large a coupling. So the final difference probably comes from a distortion or a state that only one of the orders reached."]}}